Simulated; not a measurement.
{"formula": "C19H14FNO2", "space_group": "P-1", "property": "relaxed structure and formation energy", "method": {"name": "r²SCAN+rVV10", "program": "dft", "known_error": "On molecular and organic crystals with hydrogen in our tests, none with a Hubbard U, it put 14 formation energies 0.1 eV per atom below their measured enthalpies, and made volumes 5% too small, on average. Its competing phases and elements may have used any of our builds. Put on one zero, their energies agreed within 0.13 meV per atom in nine of ten, but about one magnetic run in fifty ended in another state."}, "notes": ["The hull is built from a list of measured and predicted phases of these elements, in the same method. Most of those were relaxed by a learned potential and then loosely by DFT, which in a few left the potential's cell as it was.", "The formation energy leaves out zero-point energy, which matters with so much hydrogen.", "The cohesive energy is relative to free atoms, and not to free molecules.", "An organic compound can lie far above the hull and still keep, since its bonds change only over high barriers.", "The groups are judged by their atoms' distances, and leave out bonds to metals.", "A label such as C1 counts that element's sites, in the structure's order.", "The formation energy is relative to graphite, H₂ molecules, O₂ molecules, N₂ molecules and F₂ molecules.", "Our list of phases has no other structure of this formula, so none was compared.", "In a crystal of molecules, the gap in r²SCAN+rVV10 was typically 35 to 45% narrower than by G₀W₀ in our tests."], "structure": {"cell": {"a": 9.147, "b": 9.355, "c": 9.756, "alpha": 78.38, "beta": 61.68, "gamma": 73.53}, "sites": [["C", "2i", 0.0049, 0.4466, 0.2272], ["C", "2i", 0.0161, 0.1958, 0.1882], ["C", "2i", 0.029, 0.6498, 0.8408], ["C", "2i", 0.085, 0.3885, 0.3234], ["C", "2i", 0.0953, 0.1381, 0.2847], ["C", "2i", 0.1312, 0.2337, 0.3524], ["C", "2i", 0.2073, 0.1663, 0.462], ["C", "2i", 0.232, 0.7224, 0.2499], ["C", "2i", 0.2513, 0.1284, 0.7528], ["C", "2i", 0.3048, 0.25, 0.4853], ["C", "2i", 0.2891, 0.7375, 0.3539], ["C", "2i", 0.3524, -0.001, 0.8103], ["C", "2i", 0.351, 0.6916, 0.0985], ["C", "2i", 0.418, 0.3349, 0.3747], ["C", "2i", 0.4213, 0.3072, 0.8477], ["C", "2i", 0.4625, 0.7236, 0.3065], ["C", "2i", 0.4812, 0.2699, 0.5787], ["C", "2i", 0.4764, 0.3232, 0.9528], ["C", "2i", 0.4708, 0.655, 0.5685], ["H", "2i", 0.0122, 0.8789, 0.8634], ["H", "2i", 0.031, 0.4331, 0.7938], ["H", "2i", 0.0924, 0.6054, 0.9152], ["H", "2i", 0.1095, 0.4632, 0.3779], ["H", "2i", 0.1273, 0.0187, 0.3116], ["H", "2i", 0.0982, 0.7375, 0.2822], ["H", "2i", 0.1988, 0.7647, 0.4722], ["H", "2i", 0.291, 0.9877, 0.9376], ["H", "2i", 0.2858, 0.3225, 0.8864], ["H", "2i", 0.3487, 0.9002, 0.7689], ["H", "2i", 0.371, 0.5935, 0.623], ["H", "2i", 0.3858, 0.3486, 0.0713], ["H", "2i", 0.4246, 0.3786, 0.2614], ["H", "2i", 0.4848, 0.0047, 0.7644], ["O", "2i", 0.098, 0.1641, 0.8149], ["O", "2i", 0.1929, 0.0406, 0.528], ["N", "2i", 0.3464, 0.2094, 0.6101], ["F", "2i", 0.2965, 0.675, 0.9971]], "relaxed_in": "r²SCAN+rVV10", "before_relaxation": {"source": "a measured one from the Crystallography Open Database", "space_group": "P-1", "cell": {"a": 9.255, "b": 9.752, "c": 9.964, "alpha": 79.68, "beta": 62.75, "gamma": 75.39}, "sites": [["C", "2i", 0.0087, 0.4407, 0.2284], ["C", "2i", 0.0134, 0.2063, 0.1887], ["C", "2i", 0.0262, 0.6497, 0.8384], ["C", "2i", 0.0852, 0.3871, 0.3233], ["C", "2i", 0.0871, 0.1513, 0.2849], ["C", "2i", 0.1252, 0.2418, 0.3521], ["C", "2i", 0.1982, 0.1775, 0.4599], ["C", "2i", 0.2467, 0.7368, 0.2425], ["C", "2i", 0.248, 0.1356, 0.7407], ["C", "2i", 0.3034, 0.2528, 0.4808], ["C", "2i", 0.3025, 0.7474, 0.3461], ["C", "2i", 0.3455, 0.0059, 0.7841], ["C", "2i", 0.3605, 0.7007, 0.1008], ["C", "2i", 0.4158, 0.3319, 0.3762], ["C", "2i", 0.4184, 0.3151, 0.8376], ["C", "2i", 0.4705, 0.7221, 0.3078], ["C", "2i", 0.4732, 0.2752, 0.5773], ["C", "2i", 0.473, 0.326, 0.942], ["C", "2i", 0.4784, 0.6553, 0.5642], ["H", "2i", 0.0095, 0.8546, 0.8579], ["H", "2i", 0.0191, 0.4616, 0.7899], ["H", "2i", 0.077, 0.6131, 0.9025], ["H", "2i", 0.1098, 0.4488, 0.3676], ["H", "2i", 0.1114, 0.0535, 0.3049], ["H", "2i", 0.1339, 0.7538, 0.2687], ["H", "2i", 0.2263, 0.772, 0.4433], ["H", "2i", 0.2881, 0.9811, 0.8905], ["H", "2i", 0.3052, 0.333, 0.865], ["H", "2i", 0.3596, 0.9292, 0.7281], ["H", "2i", 0.3902, 0.6076, 0.6122], ["H", "2i", 0.398, 0.3509, 0.0394], ["H", "2i", 0.4206, 0.3702, 0.2821], ["H", "2i", 0.4521, 0.0231, 0.762], ["O", "2i", 0.1031, 0.1741, 0.808], ["O", "2i", 0.1737, 0.0624, 0.5278], ["N", "2i", 0.3405, 0.2166, 0.6043], ["F", "2i", 0.3061, 0.6888, 0.9986]]}}, "values": {"formation_energy_eV_per_atom": -0.138, "energy_above_hull_meV_per_atom": 243, "cohesive_energy_eV_per_atom": 5.29, "band_gap_eV": 2.57, "gap_is_direct": false, "least_direct_gap_eV": 2.6, "density_g_per_cm3": 1.45, "volume_Å3_per_atom": 9.49, "magnetic_order": "none", "covalent_groups_of_non_metals_per_formula_unit": {"C19H14FNO2": 1}, "dimensions_of_bonding": 0, "is_polar": false, "nearest_neighbours_Å": {"C–H": 1.08, "C–O": 1.21, "C–F": 1.35, "C–C": 1.38, "C–N": 1.38}, "neighbours": {"C1, C2, C3, C4, C5, C8, C11, C14, C15, C18 and C19": "1 H at 1.08 to 1.09 Å and 2 C at 1.38 to 1.40 Å (C–C–C 108 to 121°)", "C6 and C16": "3 C at 1.40 to 1.49 Å", "C7": "1 O at 1.23 Å and 2 C at 1.46 and 1.49 Å", "C9": "1 O at 1.21 Å, 1 N at 1.44 Å and 1 C at 1.49 Å", "C10 and C17": "2 C at 1.39 to 1.46 Å and 1 N at 1.38 to 1.39 Å", "C12": "3 H (2 at 1.09 and 1 at 1.10 Å) and 1 C at 1.49 Å", "C13": "1 F at 1.35 Å and 2 C at 1.38 Å", "H1, H2, H3, H4, H5, H6, H7, H8, H9, H10, H11, H12, H13 and H14": "1 C at 1.08 to 1.10 Å", "O1 and O2": "1 C at 1.21 to 1.23 Å", "N": "3 C (1 at 1.38, 1 at 1.39 and 1 at 1.44 Å)", "F": "1 C at 1.35 Å"}, "lowest_mixture_of_other_formulas": [{"formula": "C", "share_of_atoms": 0.473}, {"formula": "CH4", "space_group": "I-43m", "share_of_atoms": 0.203, "formation_energy_eV_per_atom": -0.258, "structure_is_from": "the Materials Project"}, {"formula": "H2O", "space_group": "R-3", "share_of_atoms": 0.162, "formation_energy_eV_per_atom": -1.067, "structure_is_from": "the Materials Project"}, {"formula": "NH4F", "space_group": "P-43m", "share_of_atoms": 0.162, "formation_energy_eV_per_atom": -0.962, "structure_is_from": "our own calculations"}], "energy_above_that_mixture_meV_per_atom": 243}, "measured": ["Measured at an unlisted temperature: a = 9.255 Å, b = 9.752 Å, c = 9.964 Å, α = 79.68°, β = 62.75° and γ = 75.39° (Liu et al., ACS Omega, 2020; COD 4518263). The relaxed volume is 8.9% smaller. In the measured cell, the relaxed fractional coordinates put every atom but H within 0.29 Å of its measured place, and every H within 0.50 Å. A measured place of H is often rough, above all where it was found with X-rays, which hardly see H and put it too near the atom that it is bonded to."], "notes_on_the_results": {"notes": ["DFT reaches this structure both by itself and after a learned potential has taken the relaxation's first steps. No distortion of lower symmetry was looked for, except any that an order of spins or orbitals brings, so the crystal may be unstable against one.", "Its volume ends 9% smaller than in the measured structure from which it began. The calculation leaves out thermal and zero-point expansion.", "The strongest bonds, judged by their lengths, form separate C₁₉H₁₄O₂NF groups, and the shortest contact between those is H–H at 2.13 Å. Between atoms other than H it is C–O at 3.13 Å.", "The NH₄F in the mixture lies 11 meV per atom below a measured form, which is in space group P6_3mc (COD 2107259).", "No moments survive from a start with parallel spins.", "The band gap is indirect, from Γ to the zone-boundary point k = (0.5, 0.5, 0). The least direct gap lies at a point near k = (0.19, −0.15, 0.07). Here k is in the reciprocal axes of the conventional cell."]}, "run_times": {"relaxation_and_ground_state": ["The learned potential PET-MAD, first guess at the structure, which DFT may not use (74 atoms): 43 s on 4 vCPUs (AMD EPYC).", "r²SCAN+rVV10 single point, 2 runs (74 atoms, 18 k-points, spin-polarised): 20 to 33 s each on 16 vCPUs (Intel Xeon).", "r²SCAN+rVV10 relaxation, 4 runs (74 atoms): from 16 s (18 k-points, 2 steps) to 66 s (18 k-points, 16 steps) on 16 vCPUs (Intel Xeon), summing to 2.5 min.", "r²SCAN+rVV10 single point with band energies, 3 runs (74 atoms, 18 k-points): from 12 s (bands at 15 k-points) to 39 s (bands at 69 k-points) on 16 vCPUs (Intel Xeon), summing to 71 s.", "Together these used 76 vCPU-minutes."]}}